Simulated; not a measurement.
{"formula": "BaNbS4", "space_group": "C2/c", "property": "relaxed structure and formation energy", "method": {"name": "r²SCAN+rVV10", "program": "dft"}, "notes": ["A learned potential took the relaxation's first steps, and DFT finished it. No distortion of lower symmetry was looked for, except any that an order of spins or orbitals brings, so the crystal may be unstable against one.", "The hull is built from a list of measured and predicted phases of these elements, in the same method. Most of those were relaxed by a learned potential and then loosely by DFT, which in a few left the potential's cell as it was.", "In our tests the cohesive energies of 22 transition metals missed by 0.4 eV per atom on average, and a compound carries its elements' errors in proportion.", "The states at the Fermi level are averaged over about 0.1 eV.", "A label such as S1 counts that element's sites, in the structure's order.", "The formation energy is relative to bcc Ba, bcc Nb and orthorhombic S₈.", "Our list of phases has no other structure of this formula, so none was compared."], "values": {"formation_energy_eV_per_atom": -1.392, "energy_above_hull_meV_per_atom": 129, "cohesive_energy_eV_per_atom": 4.94, "band_gap_eV": 0.0, "states_at_fermi_level_per_eV_per_atom": 0.24, "unenhanced_sommerfeld_coefficient_mJ_per_K2_per_mol_of_atoms": 0.56, "density_g_per_cm3": 3.94, "volume_Å3_per_atom": 25.18, "magnetic_order": "none", "dimensions_of_bonding": 3, "is_polar": false, "nearest_neighbours_Å": {"S–S": 2.07, "Nb–S": 2.37, "Ba–S": 3.18}, "neighbours": {"Ba": "8 S (2 at 3.18, 4 at 3.21 and 2 at 3.26 Å)", "Nb": "6 S (2 at 2.37, 2 at 2.52 and 2 at 2.56 Å) and 2 Nb at 3.18 Å", "S1": "1 S at 2.07 Å, 1 Nb at 2.56 Å (S–S–Nb 66°) and 2 Ba at 3.18 and 3.21 Å", "S2": "2 Nb at 2.37 and 2.52 Å (81° apart) and 2 Ba at 3.21 and 3.26 Å"}, "shortest_distances_of_other_pairs_Å": {"Ba–Nb": 3.92}, "lowest_mixture_of_other_formulas": [{"formula": "Ba3Nb2S9", "space_group": "P2_1/c", "share_of_atoms": 0.778, "formation_energy_eV_per_atom": -1.677, "structure_is_by_analogy": true}, {"formula": "NbS3", "space_group": "P2_1/m", "share_of_atoms": 0.222, "formation_energy_eV_per_atom": -0.973, "structure_is_from": "the Materials Project"}], "energy_above_that_mixture_meV_per_atom": 129}, "structure": {"cell": {"a": 7.408, "b": 13.67, "c": 6.002, "beta": 96.2}, "sites": [["Ba", "4e", 0, 0.1314, 0.25], ["Nb", "4e", 0, 0.5379, 0.25], ["S", "8f", 0.0916, 0.2911, 0.6314], ["S", "8f", 0.2297, 0.4502, 0.0897]], "relaxed_in": "r²SCAN+rVV10", "before_relaxation": {"source": "a calculated one from the Alexandria database", "space_group": "C2/c", "cell": {"a": 7.465, "b": 13.987, "c": 6.1, "beta": 94.81}, "sites": [["Ba", "4e", 0, 0.1332, 0.25], ["Nb", "4e", 0, 0.538, 0.25], ["S", "8f", 0.0891, 0.2938, 0.6279], ["S", "8f", 0.2287, 0.4533, 0.0808]]}}, "notes_on_the_results": {"notes": ["Through its 8 S, Ba shares faces with 2 Nb, edges with 4 Ba, and corners with 6 Nb. Through its 6 S, Nb shares faces with 2 Ba, edges with 2 Nb, and corners with 6 Ba.", "No lower state came from starting with parallel or opposed spins. The first, coarse run had moments, which died in the relaxation.", "It has no gap, as the valence and conduction bands overlap, by at least 0.36 eV."], "on_the_method": {"known_error": "On compounds with a large volume per atom in our tests, it missed measured formation enthalpies by 0.06 eV per atom and volumes by 1.7% on average. Its competing phases and elements may have used any of our builds. Put on one zero, their energies agreed within 0.13 meV per atom in nine of ten, but about one magnetic run in fifty ended in another state."}}, "run_times": {"relaxation_and_ground_state": ["The learned potential PET-MAD, first guess at the structure, which DFT may not use (12 atoms): 14 s on 4 vCPUs (AMD EPYC).", "r²SCAN+rVV10 single point (12 atoms, 36 k-points, spin-polarised): 16 s on 4 vCPUs (AMD EPYC).", "r²SCAN+rVV10 single point, 12 runs: from 7 s (12 atoms, 120 k-points, light settings) to 32 s (24 atoms, 60 k-points, spin-polarised, light settings) on 16 vCPUs (AMD EPYC), summing to 3.0 min.", "r²SCAN+rVV10 relaxation, 2 runs (12 atoms, 135 k-points, spin-polarised, 8 steps): 29 to 35 s each on 16 vCPUs (AMD EPYC).", "r²SCAN+rVV10 single point with band energies, 3 runs (12 atoms, 160 k-points): from 9 s (bands at 21 k-points) to 18 s (bands at 238 k-points) on 16 vCPUs (AMD EPYC), summing to 37 s.", "Together these used 76 vCPU-minutes."]}}